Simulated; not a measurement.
{"material": "amorphous Al₄₇Hf₂₇Y₂₀Sc₆ oxide", "family": "amorphous high-κ oxides", "design": {"base": "Al", "second": "Y", "second_percent": 20, "third": "Hf", "third_percent": 27, "fourth": "Sc", "fourth_percent": 6, "nitrogen": 0}, "nominal_atomic_percent": {"Al": 17.84, "Hf": 10.25, "O": 62.05, "Sc": 2.28, "Y": 7.59}, "method": "One cell of this glass, which learned potentials quenched from the melt and DFT then relaxed. One cell's values scatter about the glass's. Springs kept the hot anions from pairing. So fast a quench leaves more disorder than a real glass has, and the composition may really crystallise or unmix. VASP then calculated the cells in r²SCAN+rVV10 at one k-point, without spin. A cell counts as relaxed if no force is over 0.15 eV/Å. A learned potential proposes how the ions follow a strain or a field, and directions in which it slides are pinned. That can leave one cell's modulus a fifth too high. The moduli are Voigt's averages, an upper bound. Neighbours are counted within 1.32 times the cation's usual distance to its three nearest anions, and their means are over the cations. The mean bond length averages each kind of bond's median. The formation energy is from the elements' crystals and molecules, whose runs had their own cutoff and k-meshes, with no correction. The electrons' responses are plain r²SCAN's. The spectrum is of independent electrons on a finer mesh, with the empty bands raised by HSE06's shift. Tauc's line is fitted where α is 30,000 to 200,000 per cm, and no gap is given where it ends well below the cells' lowest transitions. The index is at 633 nm, from ε∞ in a finite field, with that spectrum's dispersion.", "check_against_measurements": {"summary": "Against measurements on dense films and bulk glasses of oxides and oxynitrides, this method's mean error, and its root-mean-square error in a change, were: density 1% low and 5% (45 cases); Young's modulus 18% low and 21% (29 cases); index 1% high and 3% (34 cases); dielectric constant κ 3% low and 37% (76 cases); Tauc gap 13% low and 23% (31 cases, and 1 with no value). Over amorphous materials of all sorts, they were 1% high and 2% for 50 bond lengths, and 1% high and 13% for 53 coordination numbers. No formation energy or thermal conductivity was compared.", "properties": {"density": {"bar": "met", "least_change_taken_as_resolved": "12%"}, "Young's modulus": {"bar": "missed, with an error in a change of 21% (23% among films), against a bar of 11% and 64% for predicting no change", "least_change_taken_as_resolved": "26%"}, "refractive index": {"bar": "missed, with an error in a change of 4.1% among films, against a bar of 3.5% and 19% for predicting no change", "least_change_taken_as_resolved": "7%"}, "dielectric constant κ": {"bar": "missed, with an error in a change of 37% (45% among films), against a bar of 15% and 90% for predicting no change", "least_change_taken_as_resolved": "57%"}, "Tauc gap": {"bar": "missed, with an error in a change of 23%, against a bar of 9% and 39% for predicting no change", "least_change_taken_as_resolved": "26%"}, "mean bond length": {"bar": "missed, with an error in a change of 2.7% among films, against a bar of 2% and 22% for predicting no change", "least_change_taken_as_resolved": "4%"}, "mean coordination number": {"bar": "missed, with an error in a change of 13% (15% among films), against a bar of 10% and 69% for predicting no change", "least_change_taken_as_resolved": "17%"}}}, "atoms_in_the_cell": {"Al": 18, "Hf": 10, "O": 62, "Sc": 2, "Y": 8}, "density_g_per_cm3": 5.666, "youngs_modulus_gpa": 138.33, "mean_coordination": 5.474, "mean_bond_length_angstrom": 2.041, "formation_energy_ev_per_atom": -3.538, "static_dielectric_constant": 13.956, "refractive_index": 1.899, "tauc_gap_ev": 5.606, "bulk_modulus_gpa": 118.09, "shear_modulus_gpa": 53.009, "electronic_dielectric_constant": 3.524, "hse06_gap_between_levels_at_gamma_ev": 5.273, "failures": [], "structure_from_the_learned_potential": {"cubic_cell_side_angstrom": 10.615, "positions_angstrom": {"Al": [[9.847, 1.361, 5.59], [1.657, 5.582, 8.421], [8.787, 2.914, 10.394], [2.629, 9.213, 4.356], [1.944, 1.117, 6.645], [3.066, 6.503, 5.512], [2.935, 10.176, 9.057], [0.201, 2.914, 8.282], [4.271, 5.372, 10.491], [1.753, 1.544, 3.91], [6.924, 4.13, 4.009], [9.568, 2.926, 2.876], [5.264, 5.063, 7.325], [4.388, 3.057, 2.141], [5.016, 0.491, 3.807], [7.418, 8.778, 3.166], [6.605, 0.929, 9.67], [4.978, 0.657, 6.987]], "Hf": [[3.963, 3.41, 5.127], [2.33, 6.972, 2.208], [8.393, 6.454, 5.754], [9.088, 6.104, 2.084], [0.892, 4.567, 0.566], [7.981, 8.98, 10.542], [7.356, 1.149, 1.965], [10.335, 9.624, 2.881], [0.679, 8.231, 10.332], [7.703, 9.945, 5.763]], "O": [[10.588, 2.299, 4.199], [2.107, 2.531, 5.543], [9.381, 6.415, 7.467], [6.122, 8.16, 2.182], [3.687, 7.133, 3.748], [9.405, 1.939, 1.428], [2.061, 0.149, 5.009], [8.182, 1.241, 6.31], [3.25, 0.651, 10.399], [4.511, 6.418, 6.489], [9.077, 7.909, 2.987], [8.2, 9.938, 1.947], [10.339, 4.51, 2.807], [9.399, 10.542, 4.44], [7.988, 10.608, 9.162], [1.353, 7.266, 8.74], [5.267, 5.637, 9.066], [2.483, 8.181, 5.805], [0.254, 0.562, 6.799], [10.274, 6.545, 5.053], [7.814, 2.735, 3.266], [3.91, 9.869, 3.268], [8.32, 7.021, 0.535], [2.776, 4.939, 4.684], [7.342, 8.064, 4.89], [5.955, 9.822, 6.821], [2.366, 8.483, 0.864], [3.319, 0.255, 7.466], [1.69, 5.76, 6.7], [6.683, 10.412, 3.873], [2.694, 5.063, 9.745], [5.399, 1.562, 2.403], [8.097, 3.731, 8.93], [9.563, 8.551, 9.313], [8.431, 4.549, 5.085], [1.789, 2.209, 8.152], [4.272, 6.647, 1.114], [5.999, 3.836, 5.57], [1.175, 9.992, 9.201], [9.322, 4.509, 0.501], [0.415, 6.684, 1.102], [1.72, 2.855, 0.394], [7.318, 5.627, 3.017], [9.149, 9.095, 6.778], [4.047, 8.883, 9.339], [7.2, 2.146, 0.194], [6.972, 5.661, 7.156], [1.068, 0.558, 2.577], [6.873, 7.943, 9.296], [1.298, 8.439, 3.387], [4.799, 1.336, 5.358], [4.108, 3.709, 7.249], [3.165, 2.437, 3.267], [10.077, 3.081, 6.675], [9.988, 1.851, 9.448], [2.284, 5.061, 1.893], [0.378, 4.521, 9.028], [6.252, 10.383, 0.364], [5.171, 4.212, 3.273], [4.543, 3.721, 0.524], [10.343, 9.642, 0.863], [5.541, 1.537, 8.43]], "Sc": [[9.773, 10.389, 8.339], [5.365, 6.418, 2.791]], "Y": [[5.29, 7.944, 7.932], [4.467, 9.238, 0.974], [0.562, 4.472, 5.132], [8.11, 5.939, 9.168], [0.954, 0.907, 0.423], [3.528, 2.691, 9.339], [0.445, 7.781, 6.727], [7.809, 3.339, 6.878]]}}, "structure_relaxed_by_dft": {"cubic_cell_side_angstrom": 10.6, "positions_angstrom": {"Al": [[9.826, 1.337, 5.599], [1.664, 5.567, 8.399], [8.772, 2.926, 10.4], [2.616, 9.216, 4.329], [1.928, 1.091, 6.634], [3.052, 6.503, 5.484], [2.93, 10.119, 9.002], [0.202, 2.883, 8.288], [4.276, 5.376, 10.461], [1.729, 1.558, 3.896], [6.911, 4.15, 4.062], [9.535, 2.924, 2.898], [5.28, 5.036, 7.247], [4.361, 3.097, 2.156], [4.995, 0.513, 3.785], [7.411, 8.787, 3.144], [6.604, 0.926, 9.659], [4.974, 0.656, 6.961]], "Hf": [[3.917, 3.428, 5.136], [2.351, 6.959, 2.202], [8.388, 6.475, 5.731], [9.123, 6.102, 2.127], [0.931, 4.554, 0.552], [7.968, 8.957, 10.588], [7.331, 1.174, 1.962], [10.313, 9.637, 2.859], [0.667, 8.187, 10.322], [7.665, 9.926, 5.728]], "O": [[10.556, 2.278, 4.21], [2.088, 2.53, 5.559], [9.443, 6.34, 7.41], [6.171, 8.151, 2.1], [3.71, 7.124, 3.736], [9.357, 1.944, 1.45], [2.041, 0.16, 4.981], [8.161, 1.22, 6.327], [3.256, 0.61, 10.346], [4.491, 6.394, 6.447], [9.065, 7.927, 2.984], [8.214, 9.965, 1.963], [10.317, 4.502, 2.857], [9.372, 10.51, 4.446], [7.985, 10.57, 9.18], [1.342, 7.241, 8.726], [5.237, 5.589, 9.01], [2.469, 8.176, 5.77], [0.247, 0.494, 6.785], [10.262, 6.562, 4.985], [7.782, 2.751, 3.307], [3.912, 9.849, 3.256], [8.367, 6.997, 0.557], [2.723, 4.95, 4.652], [7.288, 8.057, 4.841], [5.939, 9.801, 6.802], [2.362, 8.468, 0.837], [3.318, 0.242, 7.427], [1.685, 5.764, 6.682], [6.66, 10.412, 3.847], [2.672, 5.084, 9.76], [5.374, 1.602, 2.404], [8.095, 3.774, 8.935], [9.522, 8.47, 9.292], [8.418, 4.542, 5.14], [1.775, 2.145, 8.168], [4.284, 6.644, 1.11], [5.962, 3.947, 5.654], [1.166, 9.928, 9.158], [9.359, 4.49, 0.532], [0.439, 6.653, 1.127], [1.744, 2.829, 0.395], [7.336, 5.647, 3.089], [9.068, 9.008, 6.756], [4.055, 8.836, 9.276], [7.182, 2.163, 0.181], [6.955, 5.827, 7.152], [1.053, 0.576, 2.55], [6.827, 7.926, 9.37], [1.298, 8.439, 3.354], [4.808, 1.368, 5.341], [4.057, 3.701, 7.246], [3.137, 2.462, 3.275], [10.058, 3.017, 6.685], [9.955, 1.847, 9.454], [2.32, 5.04, 1.894], [0.398, 4.49, 9.007], [6.257, 10.396, 0.393], [5.175, 4.217, 3.313], [4.536, 3.735, 0.531], [10.3, 9.622, 0.825], [5.556, 1.53, 8.4]], "Sc": [[9.734, 10.312, 8.32], [5.393, 6.442, 2.793]], "Y": [[5.336, 7.877, 7.888], [4.47, 9.203, 0.907], [0.525, 4.472, 5.153], [8.16, 5.996, 9.137], [0.963, 0.887, 0.377], [3.545, 2.679, 9.318], [0.453, 7.768, 6.712], [7.811, 3.311, 6.911]]}}, "run_times": ["melt and quench on the learned potential PET-MAD-S 1.6 (with VASP's single points, to correct its pressure), 6 runs (100 to 103 atoms): 7,371 to 8,116 s each on 4 vCPUs (AMD EPYC).", "r²SCAN+rVV10 relaxation in VASP, 6 runs (100 to 103 atoms): 302 to 1,085 s each on 16 vCPUs (AMD EPYC, Intel Xeon).", "r²SCAN response to a field in VASP, 4 runs (100 to 103 atoms): 1,606 to 1,889 s each on 16 vCPUs (AMD EPYC).", "r²SCAN+rVV10 force constants in VASP, 4 runs (100 to 103 atoms): 508 to 1,354 s each on 16 vCPUs (AMD EPYC).", "r²SCAN+rVV10 elastic constants in VASP, 6 runs (100 to 103 atoms): 938 to 1,410 s each on 16 vCPUs (AMD EPYC).", "HSE06 levels in VASP, 4 runs (100 to 103 atoms): 232 to 280 s each on 16 vCPUs (AMD EPYC).", "r²SCAN optical spectrum in VASP, 4 runs (100 to 103 atoms): 796 to 813 s each on 16 vCPUs (AMD EPYC)."]}